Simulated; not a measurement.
{"formula": "IrSi", "space_group": "Pnma", "property": "core-level binding energy in X-ray photoemission", "of": {"line": "Ir 4f7/2"}, "method": {"name": "HSE06 without the valence electrons' spin–orbit coupling, with a core electron lifted to the Fermi level on one atom in a supercell of 32 atoms, and the valence electrons relaxed (ΔSCF)", "program": "dft", "known_error": "In our tests without moments, this calculation in HSE06 put 15 measured lines of elements past Ti too low by 0.4 to 2.8 eV, so only differences between one element's crystals should be set against measurements."}, "notes": ["The energies are the calculation's own, with no measured line to set their scale. In the supercell, the DFT code's search for a lower state of the electrons was off. Satellites, vibrations and surfaces are left out."], "caution": "The crystal's structure or ground state is in some doubt; see the notes after the results.", "values": {"binding_energy_from_the_fermi_level_eV": 59.54, "counted_from": "the Fermi level"}, "structure": {"cell": {"a": 5.542, "b": 3.25, "c": 6.272}, "sites": [["Ir", "4c", 0.0012, 0.25, 0.2053], ["Si", "4c", 0.1813, 0.25, 0.563]], "relaxed_in": "r²SCAN", "starting_structure": "a measured one from the Crystallography Open Database"}, "ground_state": {"method": "r²SCAN", "program": "dft", "energy_above_hull_meV_per_atom": 0, "magnetic_order": "none"}, "notes_on_the_results": {"notes": ["The same calculation in plain r²SCAN gives 60.62 eV. Part of that difference is the core's own, and alike in all of the element's crystals.", "The remaining notes are on the crystal's structure and ground state.", "Learned potentials relaxed some other structures of this formula and put them higher, and DFT didn't calculate them, so one may still be lower."]}, "run_times": {"this_property": ["HSE06 single point (8 atoms, 256 k-points): 67 s on 16 vCPUs (AMD EPYC).", "HSE06 ΔSCF core-level binding energy from a ground state and a spin-polarised core-hole run (32 atoms, 4×4×4 k-mesh): 30 min on 32 vCPUs (AMD EPYC).", "r²SCAN single point (8 atoms, 256 k-points): 11 s on 4 vCPUs (AMD EPYC).", "r²SCAN ΔSCF core-level binding energy from a ground state and a spin-polarised core-hole run (32 atoms, 4×4×4 k-mesh): 96 s on 16 vCPUs (AMD EPYC).", "Together these used 17 vCPU-hours."]}}